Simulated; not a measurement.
{"formula": "Rb2TcBr4Cl2", "space_group": "I4/mmm", "property": "refractive index and optical absorption", "method": {"name": "r²SCAN+rVV10 by independent particles, moved to HSE06's gap, without excitons, local fields, phonons or spin–orbit coupling", "program": "dft", "known_error": "We have no test on magnets, and in our tests on 54 other crystals with direct gaps over 1.2 eV, it missed the refractive index measured below the gap by 3% on average."}, "notes": ["In a magnet one shift for all transitions is crude, and those within an ion's own shell, which colour many such crystals, are missing.", "The onsets share the error of HSE06's gap. In our one test on a magnet of a 4d or 5d metal HSE06's gap was about 2 eV wider than the measured one, and in 44 magnetic insulators of 3d metals it missed by 0.7 eV on average.", "The remaining notes are on the crystal's structure and ground state.", "Without a U, the gap in r²SCAN+rVV10 of a compound with moments on an open d shell can be several times too narrow.", "r²SCAN+rVV10 can choose the wrong magnetic order, or give one to a crystal that really has none."], "caution": "Some of these results are doubtful; see the notes after them.", "values": {"refractive_index_at_long_wavelengths": 2.01, "electronic_permittivity": 4.03, "refractive_index_at_589_nm": 2.14, "refractive_index_at_589_nm_by_polarisation": {"across c": 2.19, "along c": 2.04}, "birefringence_at_long_wavelengths": 0.101, "birefringence_at_589_nm": 0.155, "abbe_number": null, "onset_of_direct_absorption_at_1_per_μm_eV": 2.95, "onset_above_band_gap_eV": 0.26, "onset_of_direct_absorption_at_10_per_μm_eV": 2.99, "direct_absorption_at_589_nm_per_μm": 0, "efficiency_of_an_ideal_solar_cell_0.5_μm_thick_by_direct_absorption_percent": 4.9}, "structure": {"cell": {"a": 7.281, "c": 10.128}, "sites": [["Rb", "4d", 0, 0.5, 0.25], ["Tc", "2a", 0, 0, 0], ["Br", "8h", 0.2447, 0.2447, 0], ["Cl", "4e", 0, 0, 0.2331]], "relaxed_in": "r²SCAN+rVV10", "starting_structure": "a calculated one, made by putting other elements into a structure from the Materials Project or the Crystallography Open Database and relaxing it with the learned potential PET-OMat"}, "ground_state": {"method": "r²SCAN+rVV10", "program": "dft", "energy_above_hull_meV_per_atom": 4, "magnetic_order": "antiferromagnetic"}, "notes_on_the_results": {"notes": ["Every transition is moved up by 0.83 eV, which makes the least direct gap 2.69 eV, as in HSE06. That is also its band gap.", "The transition across r²SCAN+rVV10's least direct gap is forbidden or nearly so: its Kane energy 2|p|²/m is under 0.01 eV. The first transition at that point whose mean Kane energy is 1 eV or more lies 1.52 eV higher.", "Some polarisation reaches 1 per μm at 2.94 eV, and at 3.07 eV all of them do, a spread of 0.13 eV. By axis, it is first reached at 2.94 eV across c and 3.07 eV along c.", "Up to 10 eV, the mean ε₂, smoothed by 0.1 eV, has 5 peaks, of which the lowest in energy and the most prominent are 3.6 at 4.4 eV, 2.9 at 6.1 eV, 2.3 at 7.1 eV and 4.3 at 9.6 eV.", "The mean index rises by 0.1431 from 656 to 486 nm, for an Abbe number of 7.9, which doesn't count, since the crystal absorbs at or near those wavelengths.", "Sunlight (AM1.5G) offers 4.1 mA/cm² above the band gap of 2.69 eV, of which a film 500 nm thick on a mirror, with no reflection at its front, absorbs 2.3. With only the radiative loss of a perfect absorber with that gap, a film's efficiency would be 4.9%.", "The order of its spins splits polarisations that the given structure makes alike, so the spread of the onsets is unsure, and the birefringence may owe something to that order."]}, "run_times": {"this_property": ["HSE06 single point with band energies (18 atoms, 16 k-points, bands at 4 k-points, spin-polarised): 29 s on 16 vCPUs (AMD EPYC).", "r²SCAN+rVV10 single point with independent-particle optics (18 atoms, 72 k-points, 36-point k-mesh for the optics, 179 bands, k·p interpolation between the k-points, spin-polarised): 66 s on 16 vCPUs (Intel Xeon).", "r²SCAN+rVV10 single point with independent-particle optics (18 atoms, 72 k-points, 1 k-point for the optics, 44 empty bands, spin-polarised): 37 s on 16 vCPUs (Intel Xeon).", "Together these used 35 vCPU-minutes."]}}